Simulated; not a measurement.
{"formula": "Cs4V2O3(SO4)4", "space_group": "P-1", "property": "band gap", "method": {"name": "HSE06, without phonons or spin–orbit coupling, but for the values that name the coupling", "program": "dft", "known_error": "In our tests on 25 oxides of early transition metals to which it gave 2 to 4 eV, HSE06 missed the measured gap, mostly an edge of absorption, by 0.4 eV on average, and was usually too wide."}, "notes": ["Coordinates of k are in the reciprocal axes of the conventional cell."], "structure": {"cell": {"a": 8.214, "b": 11.085, "c": 11.849, "alpha": 79.83, "beta": 88.7, "gamma": 75.69}, "sites": [["Cs", "2i", 0.0321, 0.2789, 0.4126], ["Cs", "2i", 0.2622, 0.2164, 0.8881], ["Cs", "2i", 0.3185, 0.6895, 0.9014], ["Cs", "2i", 0.45, 0.8091, 0.4954], ["V", "2i", 0.1589, 0.9134, 0.1814], ["V", "2i", 0.2215, 0.5883, 0.2875], ["S", "2i", 0.1049, 0.0119, 0.6702], ["S", "2i", 0.1743, 0.4494, 0.1352], ["S", "2i", 0.3628, 0.0574, 0.2143], ["S", "2i", 0.4291, 0.4647, 0.6881], ["O", "2i", 0.0265, 0.4008, 0.142], ["O", "2i", 0.0741, 0.5758, 0.3734], ["O", "2i", 0.0659, 0.9477, 0.3807], ["O", "2i", 0.0708, 0.0302, 0.7997], ["O", "2i", 0.1267, 0.5935, 0.1338], ["O", "2i", 0.1665, 0.9015, 0.0508], ["O", "2i", 0.1804, 0.0923, 0.1711], ["O", "2i", 0.1962, 0.7543, 0.2536], ["O", "2i", 0.1821, 0.8783, 0.6749], ["O", "2i", 0.2135, 0.0937, 0.6257], ["O", "2i", 0.272, 0.4121, 0.25], ["O", "2i", 0.2841, 0.4193, 0.0419], ["O", "2i", 0.3324, 0.5955, 0.6665], ["O", "2i", 0.3453, 0.3769, 0.6519], ["O", "2i", 0.376, 0.0953, 0.3235], ["O", "2i", 0.3889, 0.9125, 0.2302], ["O", "2i", 0.4066, 0.5393, 0.3864], ["O", "2i", 0.4717, 0.099, 0.1266], ["O", "2i", 0.4984, 0.5772, 0.1945]], "relaxed_in": "r²SCAN", "starting_structure": "a calculated one from the Open Quantum Materials Database"}, "values": {"band_gap_eV": 3.4, "gap_type": "direct", "valence_top_at": "Γ", "conduction_bottom_at": "Γ", "least_direct_gap_eV": 3.4, "band_gap_with_spin_orbit_eV": 3.4}, "ground_state": {"method": "r²SCAN", "program": "dft", "energy_above_hull_meV_per_atom": 0, "band_gap_eV": 2.16, "magnetic_order": "none"}, "notes_on_the_results": {"notes": ["The valence bands are as high at the zone-boundary point k = (0, 0, 0.5), to within 0.01 eV.", "The conduction bands are as low at the zone-boundary point k = (0, 0.5, 0), to within 0.01 eV.", "Spin–orbit coupling doesn't change the gap in r²SCAN on this structure, and so is taken not to change HSE06's."]}, "run_times": {"this_property": ["HSE06 single point with band energies (58 atoms, 6 k-points, bands at 7 k-points): 74 s on 32 vCPUs (AMD EPYC).", "r²SCAN+SOC single point with band energies (58 atoms, 12 k-points, with a search for the band edges over many further k-points): 79 s on 16 vCPUs (AMD EPYC).", "Together these used 61 vCPU-minutes.", "Of these, the runs added for a study of the band edges with spin–orbit coupling (methods run: r²SCAN+SOC) used 21 vCPU-minutes.", "A calculation may also rest on runs that weren't added for it."]}}